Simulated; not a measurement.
{"series": "RuF*, on the clean faces of conductors", "what_changes": "the face", "about": "These values are gathered from the members' own records, and the series may have further members that aren't given here. A pair of members is compared in the methods that have both. The methods disagree on it if two put it in opposite orders, each by more than any stated margin, and it's otherwise too close to tell if one is within that margin. Signs are counted likewise. A percentage is null where the mean size is within the margin. Agreement between methods doesn't show that they're right.", "quantities": [{"quantity": "the energy of Ru(solid) + HF(g) → RuF* + 0.5 H2(g), in eV", "methods_and_checks": ["Plane-wave PAW DFT. rev-vdW-DF2 made the structures and vibrations, from starts that learned potentials proposed, and r²SCAN+rVV10, optB88-vdW and RPBE are single points on those structures. optB88-vdW is close kin to rev-vdW-DF2, so their agreement shows little, and RPBE has no dispersion, so it binds large fragments too weakly. A star marks what is adsorbed. Each fragment is alone in its cell on a clean face, where a film that grows is crowded and rough. Energies are electronic, with no zero-point energy unless they say so. Against 9 binding energies of H, O and small molecules on Ru, Rh and Ir, derived from measurements, the mean absolute error was 0.33 eV (29% of the mean size) in rev-vdW-DF2, 0.49 (43%) in r²SCAN+rVV10, 0.33 (29%) in optB88-vdW and 0.29 (25%) in RPBE. In rev-vdW-DF2, all of them were too strong. RPBE's error is mostly that of NH₃ and two alkanes, which it binds too weakly or not at all. In rev-vdW-DF2, 7 differences between them of over 0.2 eV (0.61 on average) were 25% off, and 100% had the right sign. So rev-vdW-DF2 missed our pass mark (0.2 eV and 25%, with differences under 50% off and 85% right in sign). Trends between faces are barely tested. No measured case had a halogen, a precursor or a large ligand, or was on Mo or a compound. In all 26 whole reactions that were checked against tabulated enthalpies (of metal halides, carbonyls and RuO₄), all four methods put the way from the gaseous precursor to the film too far uphill, by a mean 1.6 to 1.9 eV a molecule (47% to 57% of the mean size). Their spread doesn't show this error, and how it's shared among the steps is unknown."], "members": [{"member": "CsCl-type RuSi(110)", "rev-vdW-DF2": 0.88, "r²SCAN+rVV10": 0.77, "optB88-vdW": 0.74, "RPBE": 0.85}, {"member": "Ru(0001)", "rev-vdW-DF2": 0.25, "r²SCAN+rVV10": 0.18, "optB88-vdW": 0.12, "RPBE": 0.26}, {"member": "RuAl(100)", "note": "In DFT 2 of its 3 starts didn't stay whole, and the lowest of those became Ru* + F*, so this minimum may be a high and short-lived one, whose energy is no guide to how strongly the face binds it.", "rev-vdW-DF2": 0.27, "r²SCAN+rVV10": 0.52, "optB88-vdW": 0.04, "RPBE": -0.04}, {"member": "RuAl(110)", "rev-vdW-DF2": 0.43, "r²SCAN+rVV10": 0.42, "optB88-vdW": 0.31, "RPBE": 0.44}], "agreement": {"margin": 0.05, "all methods but RPBE": {"on_each_member's_sign": {"agree": 3, "disagree": 0, "too_close_to_tell": 1}, "on_each_pair's_order": {"agree": 4, "disagree": 2}}, "all methods": {"on_each_member's_sign": {"agree": 3, "disagree": 0, "too_close_to_tell": 1}, "on_each_pair's_order": {"agree": 4, "disagree": 2}}, "r²SCAN+rVV10 against rev-vdW-DF2": {"on_each_member's_sign": {"agree": 4, "disagree": 0}, "on_each_pair's_order": {"agree": 4, "disagree": 1, "too_close_to_tell": 1}, "mean_difference": 0.015, "mean_absolute_difference_as_percent_of_the_mean_size": 24.0, "mean_absolute_difference_in_changes_between_members_as_percent_of_their_mean_size": 55.6}, "optB88-vdW against rev-vdW-DF2": {"on_each_member's_sign": {"agree": 3, "disagree": 0, "too_close_to_tell": 1}, "on_each_pair's_order": {"agree": 5, "disagree": 0, "too_close_to_tell": 1}, "mean_difference": -0.155, "mean_absolute_difference_as_percent_of_the_mean_size": 33.9, "mean_absolute_difference_in_changes_between_members_as_percent_of_their_mean_size": 16.6}, "RPBE against rev-vdW-DF2": {"on_each_member's_sign": {"agree": 3, "disagree": 0, "too_close_to_tell": 1}, "on_each_pair's_order": {"agree": 5, "disagree": 0, "too_close_to_tell": 1}, "mean_difference": -0.08, "mean_absolute_difference_as_percent_of_the_mean_size": 19.7, "mean_absolute_difference_in_changes_between_members_as_percent_of_their_mean_size": 48.8}}}]}